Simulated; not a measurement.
{"formula": "AmSb", "space_group": "Fm-3m", "property": "surface energy and work function", "of": {"face": "(1 1 1)", "termination": "half a plane of Sb, with Am at 1.85 Å beneath it as cut"}, "method": {"name": "r²SCAN+rVV10 on a slab", "program": "dft", "known_error": "In our r²SCAN tests on four faces of Fe and Ni, work functions were 0.25 to 1.0 eV too low, and Fe's mean surface energy matched measurement; other magnets' are untested."}, "notes": ["The slab was started in the crystal's magnetic order, and no other was tried at the face.", "Its f electrons can settle in other orbitals than the crystal's, which isn't checked directly. In our tests that moved a metal's surface energy by about 0.1 J/m², and made an oxide's far too high.", "The surface stress is rough: in our test on one face of a metal, it went from 0.8 to 1.9 N/m with the mesh and the thickness.", "The moments are sizes, for each element's outermost atoms, however deep those lie. Each is within a sphere whose radius is about 0.4 of its atom's shortest bond, so a change in that bond at the face changes the value by that alone.", "The cut leaves half of one plane on each side, and a face that ends in a whole plane can have very different values.", "The cut breaks 17.4 Am–Sb (3.17 Å) bonds per nm², for the two new faces together.", "The values leave out spin–orbit coupling.", "The remaining notes are on the crystal's structure and ground state.", "Nearly all the compounds of Am from which the hull is built are copies of like elements' compounds, so a missing competing phase is likelier than usual.", "A partly filled 5f shell has several states in r²SCAN, and a calculation can end in one that is up to 0.1 eV per atom above the lowest, with another gap and another ranking of the magnetic orders. In our tests, r²SCAN's volumes for metals with moments on americium ran from 4 to 15% too large. In our tests against measurement, r²SCAN bound trivalent americium too weakly, by about 0.8 eV for each Am atom, and tetravalent by 0.4. So it can make americium divalent where it really isn't.", "The ground state's moments on americium are the spins alone, without the orbital moments that spin–orbit coupling brings. In trivalent americium, the usual kind, the orbital moment cancels the spin, so americium may really have no moment.", "DFT can miss strong correlation in the 5f bands of americium, so the real states at the Fermi level may be quite different.", "r²SCAN+rVV10 can give a metal moments that are too large, or that the real one lacks, and can choose the wrong order."], "caution": "The crystal's structure or ground state is in some doubt; see the notes after the results.", "structure": {"cell": {"a": 6.341}, "sites": [["Am", "4a", 0, 0, 0], ["Sb", "4b", 0.5, 0.5, 0.5]], "relaxed_in": "r²SCAN+rVV10", "starting_structure": "a measured one from the Crystallography Open Database", "slab": {"atoms": 16, "thickness_A": 14.8, "surface_cell": {"a": 4.46, "b": 7.72, "gamma": 90.0}}}, "values": {"surface_energy_J_per_m2": 1.33, "work_function_eV": 4.77, "tensile_surface_stress_averaged_over_directions_N_per_m": -0.2, "outer_atoms_move_out_from_slab_middle_A": {"Sb": -0.15}, "moment_within_spheres_of_topmost_atoms_μB": {"Am": 6.38}, "their_moment_within_spheres_in_the_crystal_μB": {"Am": 6.37}}, "ground_state": {"method": "r²SCAN+rVV10", "program": "dft", "energy_above_hull_meV_per_atom": 42, "magnetic_order": "antiferromagnetic"}, "notes_on_the_results": {"notes": ["The slab is bare and stoichiometric. A learned potential (PET-OMat, with Pu for Am) chose its cut and starting positions, from which r²SCAN+rVV10 relaxed it. A reconstruction may have been missed, and no other thickness was tried.", "Another cut of this face gives 1.35 J/m².", "The remaining notes are on the crystal's structure and ground state.", "In its magnetic order, a distortion strains the crystal by up to 1.1%, which is averaged out in the structure that is given.", "Spin–orbit coupling takes the ground state's density of states at the Fermi level from 1.18 to 1.74 per eV per atom. So large a change may come from a sharp peak, and is then unreliable."]}, "run_times": {"this_property": ["The learned potential PET-OMat, first guess at the structure, which DFT may not use (4 atoms): 12 s on 4 vCPUs (Intel Xeon).", "The learned potential PET-OMat, screening and relaxations of candidate slabs, 3 runs (at most 96 atoms): from 21 s (1 face) to 51 s (8 faces) on 16 vCPUs (AMD EPYC), summing to 99 s.", "r²SCAN+rVV10 relaxation in a fixed cell, 4 runs (spin-polarised, cell with vacuum): from 5.5 min (20 atoms, 25 k-points, 4 steps) to 11 min (16 atoms, 45 k-points, 5 steps) on 16 vCPUs (Intel Xeon), summing to 36 min.", "r²SCAN+rVV10 single point, 7 runs (spin-polarised): from 55 s (4 atoms, 1,470 k-points) to 7.7 min (20 atoms, 49 k-points, cell with vacuum) on 16 vCPUs, summing to 24 min.", "Together these used 16 vCPU-hours.", "These runs were for 4 cuts of its faces together."]}}